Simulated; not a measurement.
{"formula": "V3Au", "space_group": "Cmmm", "property": "plasma frequency and Fermi velocity", "method": {"name": "r²SCAN", "program": "The DFT code and BoltzTraP2 26.3.1", "known_error": "In our tests on 28 metals, its plasma frequencies missed the measured ones by 13% in the median and were mostly too high, most of all in the magnets Fe and FeSn, at 1.7 and 2.6 times the measured."}, "notes": ["BoltzTraP2 interpolated the bands from 3905 irreducible k-points. The sums over the Fermi surface are at 300 K, without spin–orbit coupling, averaged over magnetic domains. The plasma frequency is Drude's, unscreened. All electrons are taken to have one mean free path λ, which isn't calculated. Correlations that make electrons heavier are left out.", "These are the figures of the magnetic order that is given, and can change much with that order.", "The remaining notes are on the crystal's structure and ground state.", "r²SCAN can give a metal moments that are too large, or that the real one lacks, and can choose the wrong order."], "caution": "The crystal's structure or ground state is in some doubt; see the notes after the results.", "structure": {"cell": {"a": 3.197, "b": 4.293, "c": 8.499}, "sites": [["V", "2a", 0, 0, 0], ["V", "4l", 0, 0.5, 0.234], ["Au", "2d", 0, 0, 0.5]], "relaxed_in": "r²SCAN", "starting_structure": "a guess, made by putting other elements into another crystal's structure, and relaxing or resizing it with learned potentials"}, "values": {"plasma_frequency_eV": 2.67, "rms_fermi_velocity_1e5_m_per_s": 2.54, "resistivity_times_mean_free_path_1e-16_ohm_m2": 19.8, "lowest_plasma_frequency_eV": 2.52, "highest_plasma_frequency_eV": 2.84, "resistivity_times_mean_free_path_along_best_axis_1e-16_ohm_m2": 17.6, "resistivity_times_mean_free_path_along_worst_axis_1e-16_ohm_m2": 24.4}, "ground_state": {"method": "r²SCAN", "program": "dft", "energy_above_hull_meV_per_atom": 108, "magnetic_order": "antiferromagnetic"}, "notes_on_the_results": {"notes": ["The plasma frequency is 2.84 eV along b, 2.65 along a and 2.52 along c, with a root mean square of 2.67. On their own k-mesh, these sums have 0.62 states per eV and atom at the Fermi level.", "The resistivity times λ is 17.6 × 10⁻¹⁶ Ω m² along b, 18.6 along a and 24.4 along c, with a harmonic mean of 19.8.", "The remaining notes are on the crystal's structure and ground state.", "The crystal lies 108 meV per atom above another structure of this formula, one from the Materials Project in space group Pm-3n.", "In its magnetic order, a distortion strains the crystal by up to 0.5%, which is averaged out in the structure that is given."]}, "run_times": {"this_property": ["r²SCAN single point with band energies, 12 runs (8 atoms, 1,936 k-points, spin-polarised): from 66 s to 2.0 min (both of those: bands at 781 k-points) on 16 vCPUs (Intel Xeon), summing to 18 min.", "BoltzTraP2, band interpolation and Boltzmann transport, 3 runs (8 atoms, 12 bands): from 4 s (206 irreducible k-points) to 13 s (1,436 irreducible k-points) on 4 vCPUs (AMD EPYC), summing to 23 s.", "BoltzTraP2, band interpolation and Boltzmann transport (8 atoms, 12 bands, 3,905 irreducible k-points): 77 s on 32 vCPUs (AMD EPYC).", "Together these used 5.4 vCPU-hours."]}}